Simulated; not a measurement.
{"formula": "BaZn5Ga7", "space_group": "Imm2", "property": "relaxed structure and formation energy", "method": {"name": "r²SCAN", "program": "dft", "known_error": "On alloys and other crystals with few anions or none in our tests, it missed measured formation enthalpies by 0.05 eV per atom and volumes by 1.5% on average. Its competing phases and elements may have used any of our builds. Put on one zero, their energies agreed within 0.13 meV per atom in nine of ten, but about one magnetic run in fifty ended in another state."}, "notes": ["A learned potential took the relaxation's first steps, and DFT finished it. No distortion of lower symmetry was looked for, except any that an order of spins or orbitals brings, so the crystal may be unstable against one.", "The hull is built from a list of measured and predicted phases of these elements, in the same method. Most of those were relaxed by a learned potential and then loosely by DFT, which in a few left the potential's cell as it was.", "The states at the Fermi level are averaged over about 0.1 eV.", "A label such as Zn1 counts that element's sites, in the structure's order.", "The formation energy is relative to bcc Ba, hcp Zn and α-Ga.", "Our list of phases has no other structure of this formula, so none was compared."], "structure": {"cell": {"a": 5.245, "b": 9.316, "c": 9.708}, "sites": [["Ba", "2a", 0, 0, 0], ["Zn", "2b", 0, 0.5, 0.2537], ["Zn", "8e", 0.2486, 0.2547, 0.2519], ["Ga", "2a", 0, 0, 0.3527], ["Ga", "2a", 0, 0, 0.6504], ["Ga", "2b", 0, 0.5, 0.7295], ["Ga", "4d", 0, 0.2612, 0.5008], ["Ga", "4d", 0, 0.3568, 0.9964]], "relaxed_in": "r²SCAN", "before_relaxation": {"source": "a calculated one from the Alexandria database", "space_group": "Imm2", "cell": {"a": 5.419, "b": 9.561, "c": 9.548}, "sites": [["Ba", "2a", 0, 0, 0], ["Zn", "2b", 0, 0.5, 0.2709], ["Zn", "8e", 0.2496, 0.2538, 0.2496], ["Ga", "2a", 0, 0, 0.3566], ["Ga", "2a", 0, 0, 0.6439], ["Ga", "2b", 0, 0.5, 0.7206], ["Ga", "4d", 0, 0.2806, 0.499], ["Ga", "4d", 0, 0.3559, 0.998]]}}, "values": {"formation_energy_eV_per_atom": -0.084, "energy_above_hull_meV_per_atom": 129, "cohesive_energy_eV_per_atom": 2.34, "band_gap_eV": 0.0, "states_at_fermi_level_per_eV_per_atom": 0.31, "unenhanced_sommerfeld_coefficient_mJ_per_K2_per_mol_of_atoms": 0.73, "density_g_per_cm3": 6.67, "volume_Å3_per_atom": 18.24, "magnetic_order": "none", "dimensions_of_bonding": 3, "is_polar": true, "nearest_neighbours_Å": {"Zn–Zn": 2.61, "Ga–Ga": 2.67, "Zn–Ga": 2.72, "Ba–Ga": 3.32}, "neighbours": {"Ba": "10 Ga at 3.32 to 3.44 Å and 10 Zn (2 at 3.55, 4 at 3.57 and 4 at 3.65 Å)", "Zn1": "4 Zn at 2.63 Å, 6 Ga (2 at 2.81, 2 at 2.83 and 2 at 3.27 Å) and 2 Ba at 3.55 Å [distorted icosahedron]", "Zn2": "3 Zn (1 at 2.61, 1 at 2.63 and 1 at 2.64 Å), 7 Ga at 2.72 to 2.96 Å and 2 Ba at 3.57 and 3.65 Å [icosahedron]", "Ga1": "9 Ga (5 at 2.83 to 2.89 and 4 at 3.26 Å), 4 Zn at 2.88 Å and 1 Ba at 3.42 Å", "Ga2": "6 Zn (2 at 2.81 and 4 at 2.82 Å), 7 Ga (2 at 2.83, 1 at 2.89 and 4 at 3.30 Å) and 1 Ba at 3.39 Å", "Ga3": "4 Zn at 2.72 Å, 6 Ga (2 at 2.88, 2 at 2.91 and 2 at 3.14 Å) and 2 Ba at 3.44 Å [distorted icosahedron]", "Ga4": "5 Zn (2 at 2.75, 2 at 2.78 and 1 at 3.27 Å), 5 Ga (2 at 2.83, 2 at 2.84 and 1 at 3.14 Å) and 2 Ba at 3.44 Å [distorted icosahedron]", "Ga5": "8 Ga at 2.67 to 3.30 Å, 5 Zn (1 at 2.83, 2 at 2.91 and 2 at 2.96 Å) and 1 Ba at 3.32 Å"}, "lowest_mixture_of_other_formulas": [{"formula": "BaZnGa6", "space_group": "P4/mmm", "share_of_atoms": 0.41, "formation_energy_eV_per_atom": -0.33, "structure_is_from": "Alexandria"}, {"formula": "BaZn13", "space_group": "Fm-3c", "share_of_atoms": 0.359, "formation_energy_eV_per_atom": -0.216, "structure_is_from": "the Materials Project"}, {"formula": "Ga", "share_of_atoms": 0.231}], "energy_above_that_mixture_meV_per_atom": 129}, "notes_on_the_results": {"notes": ["Without a learned potential's first steps, DFT ends in a similar structure, which isn't clearly lower.", "No lower state came from starting with parallel spins."]}, "run_times": {"relaxation_and_ground_state": ["The learned potential PET-MAD, first guess at the structure, which DFT may not use (13 atoms): 12 s on 4 vCPUs (Intel Xeon).", "r²SCAN single point, 6 runs (13 atoms): from 19 s (144 k-points, light settings) to 31 s (144 k-points, spin-polarised, light settings) on 4 vCPUs (AMD EPYC), summing to 2.5 min.", "r²SCAN single point, 4 runs (13 atoms): from 10 s (160 k-points, spin-polarised, light settings) to 17 s (384 k-points) on 16 vCPUs (AMD EPYC), summing to 55 s.", "r²SCAN relaxation, 5 runs (13 atoms): from 14 s (75 k-points, 8 steps) to 39 s (384 k-points, 8 steps) on 16 vCPUs (AMD EPYC), summing to 2.0 min.", "r²SCAN single point with band energies (13 atoms, 180 k-points, bands at 204 k-points): 34 s on 16 vCPUs (AMD EPYC).", "Together these used 67 vCPU-minutes."]}}